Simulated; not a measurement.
{"formula": "TlI", "space_group": "Pm-3m", "property": "the optical frequencies, with the atoms that move in each", "method": {"name": "lattice dynamics at Γ, starting from the crystal as relaxed in r²SCAN0", "program": "our DFT code", "run_in": "r²SCAN0", "as_run": ["Our DFT code calculated the vibrations at Γ by perturbation theory in r²SCAN0, for the relaxed crystal."], "in_general": "The harmonic frequencies at the zone centre of the primitive cell are calculated in the ground state's own method and magnetic order, for a metal or an insulator. They leave out the longitudinal shift, anharmonicity and the rest of the zone, so they can't show that a crystal is stable. Against 15 or more crystals' measurements, r²SCAN's and HSE06's highest frequency was typically 2 or 3% off, more if soft. Our DFT code gives the force constants, or VASP the forces on displaced atoms, from which our own scripts take them. The scripts impose the crystal's symmetry and the acoustic sum rule, and find the modes."}, "notes": ["Our DFT code calculated the vibrations at Γ by perturbation theory in r²SCAN0, for the relaxed crystal."], "structure": {"cell": {"a": 4.243}, "sites": [["Tl", "1a", 0, 0, 0], ["I", "1b", 0.5, 0.5, 0.5]], "relaxed_in": "r²SCAN0", "starting_structure": "a calculated one from the Materials Project"}, "values": {"lowest_optical_vibration_at_Γ_in_cm⁻¹": 24, "highest_vibration_at_Γ_without_the_longitudinal_shift_in_cm⁻¹": 24}, "notes_on_the_results": {"notes": ["Optical vibrations at Γ in cm⁻¹: 24 (×3). Its kinetic energy is 62% I and 38% Tl. In a polar crystal these are the transverse frequencies.", "Each element's frequency in cm⁻¹, if one of its atoms moved in every primitive cell, all in step, with the other atoms held, as a root mean square over sites and directions: Tl 15 and I 19. The root mean square of all the frequencies at Γ, with the three acoustic ones as zero, is 17 cm⁻¹."]}, "run_times": {"this_calculation": ["Our DFT code, r²SCAN0 DFPT Γ-point phonons with their ground state (2 atoms, 256 k-points): 52 s on 16 vCPUs (Intel Xeon)."]}}